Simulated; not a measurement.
{"formula": "Ru4ZnSi3", "space_group": "P4/mmm", "property": "Bader charges", "method": {"name": "r²SCAN, with Bader's analysis of the density", "program": "our DFT code", "known_error": "In our tests on over 100 crystals, our DFT code's and VASP's mean charges of an element differed by 0.01 e in the median, and by about 0.3 e at most, in perchlorates, where our DFT code's match a calculation with all the electrons."}, "notes": ["Sites are numbered by element in the order of the structure's list, and are given only where an element's atoms differ by 0.05 e or more.", "A Bader charge is not an oxidation state: in a salt it's usually smaller, and in an alloy it also counts how the atoms share the space.", "Our own script averages the atoms' charges, and gives any maximum of the density on a bond between two like atoms of a non-metal or metalloid to those atoms.", "Electrons between the atoms, as in an electride, count as an atom's unless the density has a maximum there."], "values": {"mean_charges_e": {"Ru": -0.72, "Zn": 0.52, "Si": 0.78}, "charges_of_unlike_sites_e": {"Si1": 0.92, "Si2": 0.57, "Si3": 0.87}, "mean_basin_volumes_Å3": {"Ru": 15.3, "Zn": 9.5, "Si": 9.8}}, "structure": {"cell": {"a": 4.128, "c": 5.869}, "sites": [["Ru", "4i", 0, 0.5, 0.2585], ["Zn", "1a", 0, 0, 0], ["Si", "1b", 0, 0, 0.5], ["Si", "1c", 0.5, 0.5, 0], ["Si", "1d", 0.5, 0.5, 0.5]], "relaxed_in": "r²SCAN", "starting_structure": "a calculated one from the Alexandria database"}, "ground_state": {"method": "r²SCAN", "program": "our DFT code", "energy_above_hull_meV_per_atom": 7, "magnetic_order": "none"}, "run_times": {"this_property": ["Our DFT code, r²SCAN single point with Bader charges (8 atoms, 864 k-points): 29 s on 4 vCPUs (AMD EPYC)."]}}